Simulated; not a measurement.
{"formula": "K2NdYS4", "space_group": "P2/m", "property": "relaxed structure and formation energy", "method": {"name": "r²SCAN+rVV10", "program": "our DFT code"}, "notes": ["A learned potential took the relaxation's first steps, and DFT finished it. No distortion of lower symmetry was looked for, except any that an order of spins or orbitals brings, so the crystal may be unstable against one.", "The hull is built from a list of measured and predicted phases of these elements, in the same method. Most of those were relaxed by a learned potential and then loosely by DFT, which in a few left the potential's cell as it was.", "A label such as K1 counts that element's sites, in the structure's order.", "The formation energy is relative to bcc K, double hcp Nd, hcp Y (ferromagnetic in r²SCAN+rVV10, unlike the real metal; the moments lower that metal by about 40 meV per Y atom) and orthorhombic S₈.", "Our list of phases has no other structure of this formula, so none was compared.", "Nd is calculated as trivalent, with its 4f electrons held in the core, so their moment and levels are left out. Its PAW file is pslibrary's, regenerated with an added f projector that was set by agreement with VASP.", "Holding 4f in the core leaves false steps in formation energy from one lanthanide to the next. The energy above the hull mostly cancels these steps. A frozen 4f shell overstates the lanthanides' contraction. In our r²SCAN tests against measured cells, insulators' volumes were typically 2% too large with Pr or Nd and 1 to 2% too small with Dy to Tm, against 0.5% too large with Y, La or Lu.", "The gap in r²SCAN+rVV10 is usually too narrow, but the 4f levels that are left out, above all Pr's and Tb's, can really lie inside a wide gap, and make the real one narrower still."], "values": {"formation_energy_eV_per_atom": -2.173, "energy_above_hull_meV_per_atom": 5, "band_gap_eV": 2.57, "gap_is_direct": true, "least_direct_gap_eV": 2.57, "density_g_per_cm3": 3.45, "volume_Å3_per_atom": 26.49, "magnetic_order_without_4f_moments": "none", "dimensions_of_bonding": 3, "is_polar": false, "nearest_neighbours_Å": {"Y–S": 2.77, "Nd–S": 2.84, "K–S": 3.15}, "neighbours": {"K1": "6 S (4 at 3.21 and 2 at 3.22 Å) [KS₆ octahedron, angles 79 to 101°]", "K2": "6 S at 3.15 Å [KS₆ octahedron, angles 79 to 101°]", "Nd": "6 S (4 at 2.84 and 2 at 2.85 Å) [NdS₆ octahedron, angles 85 to 95°]", "Y": "6 S (2 at 2.77 and 4 at 2.78 Å) [YS₆ octahedron, angles 85 to 95°]", "S1": "1 Y at 2.77 Å, 2 Nd at 2.84 Å and 3 K (2 at 3.15 and 1 at 3.22 Å)", "S2": "2 Y at 2.78 Å, 1 Nd at 2.85 Å and 3 K (1 at 3.15 and 2 at 3.21 Å)"}, "lowest_mixture_of_other_formulas": [{"formula": "KNdS2", "space_group": "R-3m", "share_of_atoms": 0.5, "formation_energy_eV_per_atom": -2.15, "structure_is_from": "the Materials Project"}, {"formula": "KYS2", "space_group": "R-3m", "share_of_atoms": 0.5, "formation_energy_eV_per_atom": -2.206, "structure_is_from": "the Materials Project"}], "energy_above_that_mixture_meV_per_atom": 5}, "structure": {"cell": {"a": 7.102, "b": 4.099, "c": 7.654, "beta": 108}, "sites": [["K", "1a", 0, 0, 0], ["K", "1e", 0.5, 0.5, 0], ["Nd", "1f", 0, 0.5, 0.5], ["Y", "1g", 0.5, 0, 0.5], ["S", "2m", 0.2441, 0, 0.7093], ["S", "2n", 0.272, 0.5, 0.2941]], "relaxed_in": "r²SCAN+rVV10", "before_relaxation": {"source": "a calculated one from the Alexandria database", "space_group": "P2/m", "cell": {"a": 7.149, "b": 4.127, "c": 7.762, "beta": 107.86}, "sites": [["K", "1a", 0, 0, 0], ["K", "1e", 0.5, 0.5, 0], ["Nd", "1f", 0, 0.5, 0.5], ["Y", "1g", 0.5, 0, 0.5], ["S", "2m", 0.2425, 0, 0.7062], ["S", "2n", 0.2726, 0.5, 0.2968]]}}, "notes_on_the_results": {"notes": ["Through its 6 S, Nd shares edges with 2 Nd and 4 Y. Through its 6 S, Y shares edges with 4 Nd and 2 Y. That count leaves out K.", "No moments survive from a start with parallel spins.", "The band gap is direct, at Γ. The conduction bands are as low at the zone-boundary point k = (0.5, 0.5, −0.5), to within 0.01 eV. Here k is in the reciprocal axes of the conventional cell."], "on_the_method": {"known_error": "On compounds with a large volume per atom in our tests, it missed measured formation enthalpies by 0.06 eV per atom and volumes by 1.7% on average. Its competing phases and elements may have used any of our builds. Put on one zero, their energies agreed within 0.13 meV per atom in nine of ten, but about one magnetic run in fifty ended in another state."}}, "run_times": {"relaxation_and_ground_state": ["The learned potential PET-OMat, first guess at the structure, which DFT may not use (8 atoms): 15 s on 4 vCPUs (AMD EPYC).", "Our DFT code, r²SCAN+rVV10 single point, 2 runs (8 atoms): 19 s (48 k-points, spin-polarised) and 21 s (200 k-points) on 4 vCPUs (Intel Xeon).", "Our DFT code, r²SCAN+rVV10 relaxation (8 atoms, 48 k-points, 5 steps): 23 s on 4 vCPUs (Intel Xeon).", "Our DFT code, r²SCAN+rVV10 single point with band energies (8 atoms, 48 k-points, bands at 111 k-points): 7 s on 16 vCPUs (Intel Xeon).", "Our DFT code, r²SCAN+rVV10 single point with band energies (8 atoms, 48 k-points, bands at 21 k-points): 13 s on 4 vCPUs (Intel Xeon).", "Together these used 7.9 vCPU-minutes."]}}